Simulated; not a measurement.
{"formula": "Ti4InAlC2", "space_group": "P-6m2", "property": "plasma frequency and Fermi velocity", "method": {"name": "r²SCAN", "program": "The DFT code and BoltzTraP2 26.3.1", "known_error": "In our tests on 28 metals, its plasma frequencies missed the measured ones by 13% in the median and were mostly too high, most of all in the magnets Fe and FeSn, at 1.7 and 2.6 times the measured."}, "notes": ["BoltzTraP2 interpolated the bands from 364 irreducible k-points. The sums over the Fermi surface are at 300 K, without spin–orbit coupling. The plasma frequency is Drude's, unscreened. All electrons are taken to have one mean free path λ, which isn't calculated. Correlations that make electrons heavier are left out."], "values": {"plasma_frequency_eV": 3.73, "rms_fermi_velocity_1e5_m_per_s": 5.16, "resistivity_times_mean_free_path_1e-16_ohm_m2": 18.5, "lowest_plasma_frequency_eV": 1.79, "highest_plasma_frequency_eV": 4.39, "resistivity_times_mean_free_path_along_best_axis_1e-16_ohm_m2": 13.4, "resistivity_times_mean_free_path_along_worst_axis_1e-16_ohm_m2": 79.1}, "structure": {"cell": {"a": 3.095, "c": 13.923}, "sites": [["Ti", "2g", 0, 0, 0.337], ["Ti", "2h", "1/3", "2/3", 0.175], ["In", "1a", 0, 0, 0], ["Al", "1d", "1/3", "2/3", 0.5], ["C", "2i", "2/3", "1/3", 0.2547]], "relaxed_in": "r²SCAN", "starting_structure": "a calculated one, made by putting other elements into a structure from the Materials Project or the Crystallography Open Database and relaxing it with the learned potential PET-OMat"}, "ground_state": {"method": "r²SCAN", "program": "dft", "energy_above_hull_meV_per_atom": 4, "magnetic_order": "none"}, "notes_on_the_results": {"notes": ["The plasma frequency is 4.39 eV in the ab plane and 1.79 along c, with a root mean square of 3.73. On their own k-mesh, these sums have 0.29 states per eV and atom at the Fermi level.", "The resistivity times λ is 13.4 × 10⁻¹⁶ Ω m² in the ab plane and 79.1 along c, with a harmonic mean of 18.5."]}, "run_times": {"this_property": ["r²SCAN single point with band energies, 2 runs (8 atoms, 507 k-points): 15 s (bands at 81 k-points) and 19 s (bands at 144 k-points) on 4 vCPUs (AMD EPYC).", "r²SCAN single point with band energies, 3 runs (8 atoms, 507 k-points): from 11 s to 15 s (both of those: bands at 320 k-points) on 16 vCPUs (AMD EPYC), summing to 39 s.", "BoltzTraP2, band interpolation and Boltzmann transport, 3 runs (8 atoms, 5 bands): from 4 s (144 irreducible k-points) to 5 s (81 irreducible k-points) on 4 vCPUs (AMD EPYC), summing to 13 s.", "Together these used 14 vCPU-minutes."]}}